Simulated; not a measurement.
{"formula": "PbB4O7", "space_group": "Pmn2_1", "property": "relaxed structure and ground state", "method": {"name": "LDA", "program": "dft", "in_general": "The crystal is relaxed with density functional theory in a plane-wave PAW code, using LDA, the local density approximation, with spin. DFT starts from a learned potential's guess (PET-MAD or PET-OMat) where that lies near the starting structure, and from the starting structure too where the guess goes far. A few collinear magnetic orders are tried wherever a moment survives, and the relaxation keeps the starting symmetry unless such an order lowers it. All this is at 0 K, for perfectly ordered crystals, without zero-point energy, spin–orbit coupling, a Hubbard U or long-range dispersion forces.", "caveats": ["Spin–orbit coupling, which is left out, may narrow this gap. In our tests on 186 insulators with lead, pooled over methods from PBE and r²SCAN to hybrids and G₀W₀, it took 0.3 eV off the gap in the median, and up to 1.4.", "Its PAW files were made for PBE, and in tests two programs' LDA formation energies typically differed by 0.01 eV per atom, and by 0.02 in oxides."]}, "values": {"volume_Å3_per_atom": 8.29, "density_g_per_cm3": 6.05, "formation_energy_eV_per_atom": -2.601, "band_gap_eV": 4.17, "least_direct_gap_eV": 4.87, "magnetic_order": "none"}, "structure": {"cell": {"a": 10.744, "b": 4.41, "c": 4.2}, "sites": [["Pb", "2a", 0, 0.1987, 0], ["B", "4b", 0.1218, 0.6749, 0.497], ["B", "4b", 0.2485, 0.824, 0.9731], ["O", "2a", 0, 0.7678, 0.388], ["O", "4b", 0.1358, 0.7297, 0.8321], ["O", "4b", 0.1436, 0.3596, 0.4234], ["O", "4b", 0.2204, 0.8703, 0.3277]], "relaxed_in": "LDA", "starting_structure": "a measured one from the Crystallography Open Database", "before_relaxation": {"space_group": "Pmn2_1", "cell": {"a": 10.86, "b": 4.463, "c": 4.251}, "sites": [["Pb", "2a", 0, 0.1984, 0], ["B", "4b", 0.1224, 0.675, 0.4932], ["B", "4b", 0.2479, 0.82, 0.9652], ["O", "2a", 0, 0.765, 0.3842], ["O", "4b", 0.1361, 0.73, 0.8252], ["O", "4b", 0.1448, 0.362, 0.4182], ["O", "4b", 0.2195, 0.872, 0.3182]]}}, "measured": ["Measured at 293 K: a = 10.860 Å, b = 4.463 Å and c = 4.251 Å (Corker and Glazer, Acta Crystallographica B, 1996; COD 2101476). The relaxed volume is 3.4% smaller. In the measured cell, the relaxed fractional coordinates put every atom within 0.03 Å of its measured place."], "notes_on_the_results": {"notes": ["Relaxed PbB₄O₇: space group Pmn2_1, 24 atoms in the primitive cell, 8.29 Å³ per atom, 6.05 g/cm³", "Neighbours: Pb has 10 O at 2.46 to 2.99 Å [4 more O at 3.10 to 3.11 Å]. B1 and B2 have 4 O at 1.41 to 1.54 Å. O1 has 2 B at 1.45 Å (130° apart) and 1 Pb at 2.50 Å. O2 has 2 B at 1.41 and 1.44 Å (123° apart) and 2 Pb at 2.63 and 2.85 Å. O3 has 2 B at 1.43 and 1.44 Å (130° apart) and 2 Pb at 2.46 and 2.96 Å. O4 has 3 B (1 at 1.52, 1 at 1.53 and 1 at 1.54 Å). The shortest Pb–B distance is 3.14 Å.", "Formation energy: −2.601 eV per atom, from fcc Pb (space group Fm-3m), α-rhombohedral B (space group R-3m) and O₂ molecules.", "Magnetism: no moments survive from a start with parallel spins.", "Band gap (LDA): 4.17 eV, indirect, from the zone-boundary point k = (0, 0.5, 0) to Γ. The least direct gap is 4.87 eV, at Γ. Spin–orbit coupling, which is left out, may narrow this gap. In our tests on 186 insulators with lead, pooled over methods from PBE and r²SCAN to hybrids and G₀W₀, it took 0.3 eV off the gap in the median, and up to 1.4. Here k is in the reciprocal axes of the conventional cell."]}, "run_times": {"this_calculation": ["LDA single point, 2 runs (24 atoms): 44 s (60 k-points, spin-polarised) and 56 s (196 k-points) on 4 vCPUs (Intel Xeon).", "LDA relaxation (24 atoms, 60 k-points, 6 steps): 39 s on 4 vCPUs (Intel Xeon).", "LDA single point with band energies (24 atoms, 60 k-points, bands at 80 k-points): 10 s on 16 vCPUs (AMD EPYC).", "LDA single point with band energies (24 atoms, 60 k-points, bands at 8 k-points): 14 s on 4 vCPUs (AMD EPYC).", "Together these used 13 vCPU-minutes."]}}